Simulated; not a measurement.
{"material": "amorphous SiO₂/largely crystalline HfO₂ with an oxide layer of 50% Sm and 50% V", "family": "dipole layers between amorphous silica and largely crystalline hafnia", "design": {"dopant": "Sm", "codopant": "V", "share": 50}, "added_cations_1e14_per_cm2": {"Sm": 3.63, "V": 3.63}, "method": "Learned potentials made this structure. NEP89 quenched the two films, and PET-MAD relaxed them, and then, with every mass set to 25 u, melted the middle of the stack at 5000 K, held it at 3200 K for 4.5 ps, cooled it to 1400 K in 9 ps and then to 100 K, and relaxed it. r²SCAN in our DFT code at 500 eV (PAW, Γ point, dipole correction) then relaxed it for up to 12 steps, towards 0.12 eV/Å. Atoms tagged 0 stayed where the potentials put them, and those tagged 2 moved as one body. The undoped stacks' and crystalline oxides' values were calculated beforehand in our DFT code, with the same PAW files. A threshold shift is the vacuum step of a blank, which is the same stack with a layer of HfO₂, less this stack's. The learned potential is poor for open 4f shells, so it melted Y in place of Sm, and only the DFT relaxation tells the two apart. There Sm is trivalent, with its 4f electrons held in the core, so their levels are left out of the gap.", "check_against_measurements": "This method missed its check: for six elements, differences between mean shifts were 0.32 V off, where 0.25 was allowed and predicting no change gives 0.44. That supports a large change's direction, and not its size. The other quantities are unchecked. No measured shift was compared for Sm. No measured shift was compared for V.", "limits": "There is no silicon channel, gate metal or fixed charge, and the layer was put at the interface by hand. The potentials have no explicit long-range electrostatics. PET-MAD's energies favour large dipoles more than r²SCAN's do, so it probably exaggerates differences between layers. The slab's free faces can set its gap. The melt's height is fixed by an assumed volume for each oxide, which the added thickness mostly repeats.", "note": "This is one small glass. Its step scatters from glass to glass by 0.6 to 1.2 V, depending on the layer, so only the mean of many is a prediction. A state's shares are as our DFT code divides it among the atoms, and another division would give other shares.", "caution": "Some of these results are doubtful; see the notes after them.", "zero_of_the_shifts": "The blank only adds HfO₂ to HfO₂, which should shift nothing, yet its vacuum step lies 0.26 ± 0.05 V from that of the stack with no layer, for an unknown cause. So the zero of these shifts is unsure by about that much, and those from the blank were mostly more negative than the measured ones. This layer's mean shift is negative from the blank and positive from the stack with no layer, so the calculation doesn't show which way it moves a threshold.", "threshold_shift_of_all_cells_V": {"mean": -0.241, "standard_error": 0.066, "cells": 127, "mean_from_the_stack_with_no_layer": 0.026}, "r2SCAN": {"vacuum_step_hafnia_less_silica_eV": -1.278, "slab_gap_eV": 1.806, "highest_filled_state_shares": {"Si": 0.03, "O": 0.95, "Hf": 0.02, "V": 0.0, "Sm": 0.01}, "lowest_empty_state_shares": {"Si": 0.0, "O": 0.25, "Hf": 0.03, "V": 0.72, "Sm": 0.0}, "threshold_shift_V": -0.262, "largest_force_left_eV_per_angstrom": 0.358, "dopants": {"Sm": {"effective_coordination_number": 4.95, "oxygen_bond_angstrom": 2.308, "share_of_its_oxygens_on_Si": 0.63, "share_of_its_oxygens_on_Hf": 0.26}, "V": {"effective_coordination_number": 3.84, "oxygen_bond_angstrom": 1.733, "share_of_its_oxygens_on_Si": 0.06, "share_of_its_oxygens_on_Hf": 0.71}}, "Si_O_Si_bridges": 43, "oxygens_on_one_Si": 10, "O_O_bonds": 0}, "structure_from_the_learned_potentials": {"cell_angstrom": [10.5, 10.5, 30.0], "elements": "Si O Si O O O O Si Si Si O Si Si O O O O O Si O O O Si Si O O Si O O Si Si O Si O O O O O Si O O Si O O O O O Si Si O O O O Si Si O O O O O O Si Si O O O O Si O Si O O O Hf Hf O Hf Hf O Hf Hf O O O O O O O O O Hf Hf Hf O O O O O O O Hf Hf Hf Hf O O O O Hf O O O Hf O O Hf O O O O O Hf O O O O O Hf O O O O Hf O Hf Hf Hf Hf O O O O O Hf O O O V V O O O O O O V O O O Sm Sm Sm Sm O O O O V", "tags": "111110010000110110011101010101100001001110000101001011000001110010111011222111211211211111222111121211121212111112122212112122121112111112111221111111111111111111111111", "positions_angstrom": [[6.344, 7.043, 9.64], [8.363, 0.892, 12.588], [1.85, 4.342, 10.824], [3.124, 0.877, 12.246], [7.18, 0.443, 9.851], [4.228, 0.771, 6.114], [3.615, 0.023, 8.469], [10.053, 6.105, 10.176], [8.544, 1.323, 6.23], [1.654, 8.799, 6.734], [7.317, 7.693, 6.211], [6.32, 3.353, 6.266], [8.098, 7.449, 11.885], [7.203, 3.102, 10.211], [10.498, 6.438, 8.655], [6.966, 6.569, 11.065], [9.003, 4.911, 10.283], [3.289, 8.769, 6.565], [4.272, 9.977, 7.084], [6.338, 8.642, 9.674], [0.494, 0.666, 12.381], [8.341, 6.9, 13.348], [1.027, 1.058, 5.945], [5.864, 2.949, 9.351], [3.034, 5.487, 8.131], [4.821, 2.025, 10.253], [7.544, 6.204, 6.854], [9.501, 7.392, 10.998], [8.376, 9.32, 8.094], [4.663, 1.267, 11.699], [8.406, 3.656, 11.138], [3.107, 3.1, 7.24], [0.102, 6.146, 7.076], [7.594, 2.522, 5.681], [7.888, 10.376, 5.814], [9.646, 2.607, 11.118], [9.104, 5.886, 6.547], [1.35, 9.315, 8.276], [1.805, 0.023, 11.666], [9.63, 0.158, 10.194], [0.857, 5.672, 11.096], [2.081, 4.222, 7.775], [1.308, 1.248, 7.551], [0.946, 4.78, 6.768], [2.177, 1.953, 5.167], [1.896, 3.445, 12.127], [8.712, 1.345, 7.874], [6.639, 9.742, 10.798], [7.343, 9.203, 6.814], [6.665, 4.953, 6.274], [2.314, 8.26, 14.968], [1.139, 9.95, 5.687], [5.403, 10.329, 11.638], [4.034, 5.46, 9.392], [8.544, 0.18, 8.998], [5.803, 9.532, 7.206], [6.145, 2.661, 7.745], [0.892, 7.412, 6.426], [7.179, 6.339, 8.433], [7.923, 3.941, 12.66], [1.522, 3.79, 9.296], [9.607, 1.055, 11.609], [2.012, 0.276, 8.662], [4.918, 3.121, 5.429], [3.272, 5.131, 10.766], [10.025, 1.533, 5.585], [1.778, 0.656, 10.169], [0.447, 5.02, 15.804], [5.2, 4.396, 9.223], [3.613, 2.255, 5.94], [4.756, 6.866, 9.483], [3.286, 6.683, 16.712], [2.064, 9.716, 22.984], [9.07, 8.044, 24.114], [0.331, 5.608, 22.506], [0.344, 6.327, 20.518], [9.063, 2.723, 21.886], [5.838, 9.182, 16.772], [9.079, 4.618, 23.011], [3.573, 5.926, 18.596], [2.09, 8.644, 17.136], [7.32, 6.799, 24.242], [3.461, 6.312, 13.66], [7.374, 1.184, 21.727], [5.568, 1.652, 23.688], [0.34, 9.092, 20.875], [7.51, 1.521, 17.937], [6.444, 0.007, 15.57], [1.936, 9.923, 19.028], [5.578, 1.719, 20.021], [3.811, 0.317, 23.521], [7.312, 0.316, 23.533], [5.567, 8.053, 24.108], [3.906, 9.137, 20.594], [3.849, 3.721, 21.432], [2.015, 7.365, 18.75], [4.243, 4.209, 17.761], [3.822, 9.239, 24.824], [3.828, 9.374, 17.156], [9.07, 1.648, 23.704], [0.281, 0.55, 19.746], [2.298, 2.912, 17.921], [3.992, 0.534, 19.492], [3.83, 5.611, 22.504], [3.73, 6.441, 20.58], [2.069, 1.652, 23.686], [7.05, 4.467, 17.684], [2.059, 7.146, 22.307], [7.355, 6.313, 18.353], [3.715, 1.127, 21.653], [2.02, 2.055, 19.823], [0.672, 5.775, 14.424], [2.097, 2.714, 21.867], [5.581, 4.625, 23.001], [1.519, 1.311, 15.106], [0.309, 0.314, 23.531], [5.561, 7.145, 22.302], [3.82, 6.797, 24.245], [9.227, 1.538, 15.682], [0.316, 9.234, 24.833], [7.291, 6.486, 20.455], [5.61, 8.044, 20.44], [7.31, 9.237, 24.833], [9.676, 4.365, 18.603], [2.08, 4.622, 23.003], [0.321, 6.794, 24.251], [7.316, 3.725, 21.455], [7.335, 5.609, 22.504], [0.327, 3.702, 21.512], [0.446, 9.758, 16.516], [0.48, 1.711, 17.734], [5.569, 9.717, 22.972], [7.409, 0.591, 19.691], [7.208, 7.718, 17.013], [8.432, 2.995, 17.176], [9.09, 8.151, 20.444], [5.576, 2.685, 21.865], [2.066, 8.048, 24.113], [5.111, 2.11, 12.999], [7.298, 9.089, 20.751], [9.153, 1.895, 19.991], [9.073, 7.141, 22.306], [9.064, 9.712, 22.987], [2.11, 8.224, 20.548], [9.135, 9.922, 19.25], [5.772, 9.872, 18.856], [5.123, 8.093, 15.086], [5.423, 3.984, 16.297], [3.71, 7.213, 15.058], [3.637, 1.535, 17.823], [0.479, 6.114, 17.076], [1.534, 3.848, 16.166], [7.617, 8.994, 11.851], [0.415, 1.139, 21.699], [4.318, 3.115, 15.421], [0.268, 0.916, 16.144], [1.854, 4.738, 18.905], [5.639, 5.392, 15.461], [1.9, 8.963, 11.906], [7.792, 5.15, 14.388], [1.506, 7.12, 12.962], [7.037, 1.42, 14.143], [2.827, 2.579, 13.823], [9.259, 7.01, 18.764], [6.994, 3.15, 15.614], [5.398, 6.956, 18.707], [9.392, 4.447, 15.806], [0.197, 5.652, 18.795]]}, "structure_after_r2SCAN": {"cell_angstrom": [10.5, 10.5, 30.0], "elements": "Si O Si O O O O Si Si Si O Si Si O O O O O Si O O O Si Si O O Si O O Si Si O Si O O O O O Si O O Si O O O O O Si Si O O O O Si Si O O O O O O Si Si O O O O Si O Si O O O Hf Hf O Hf Hf O Hf Hf O O O O O O O O O Hf Hf Hf O O O O O O O Hf Hf Hf Hf O O O O Hf O O O Hf O O Hf O O O O O Hf O O O O O Hf O O O O Hf O Hf Hf Hf Hf O O O O O Hf O O O V V O O O O O O V O O O Sm Sm Sm Sm O O O O V", "tags": "111110010000110110011101010101100001001110000101001011000001110010111011222111211211211111222111121211121212111112122212112122121112111112111221111111111111111111111111", "positions_angstrom": [[6.35, 7.064, 9.636], [8.419, 0.979, 12.466], [1.746, 4.388, 10.766], [3.165, 0.999, 12.224], [7.175, 0.475, 9.82], [4.228, 0.771, 6.114], [3.615, 0.023, 8.469], [9.929, 6.125, 10.117], [8.544, 1.323, 6.23], [1.654, 8.799, 6.734], [7.317, 7.693, 6.211], [6.32, 3.353, 6.266], [8.094, 7.559, 11.818], [7.149, 3.096, 10.256], [10.498, 6.438, 8.655], [6.917, 6.634, 11.097], [8.897, 4.916, 10.155], [3.289, 8.769, 6.565], [4.272, 9.977, 7.084], [6.349, 8.66, 9.63], [0.525, 0.695, 12.347], [8.509, 7.092, 13.247], [1.027, 1.058, 5.945], [5.842, 2.953, 9.34], [3.034, 5.487, 8.131], [4.78, 1.961, 10.101], [7.544, 6.204, 6.854], [9.367, 7.468, 10.783], [8.376, 9.32, 8.094], [4.649, 1.282, 11.577], [8.444, 3.64, 11.059], [3.107, 3.1, 7.24], [0.102, 6.146, 7.076], [7.594, 2.522, 5.681], [7.888, 10.376, 5.814], [9.711, 2.621, 10.94], [9.104, 5.886, 6.547], [1.35, 9.315, 8.276], [1.876, 0.125, 11.663], [9.661, 0.135, 10.151], [0.674, 5.629, 11.071], [2.081, 4.222, 7.775], [1.308, 1.248, 7.551], [0.946, 4.78, 6.768], [2.177, 1.953, 5.167], [1.962, 3.544, 12.064], [8.712, 1.345, 7.874], [6.608, 9.778, 10.746], [7.343, 9.203, 6.814], [6.665, 4.953, 6.274], [2.995, 7.921, 14.511], [1.139, 9.95, 5.687], [5.337, 10.325, 11.553], [4.001, 5.516, 9.404], [8.544, 0.18, 8.998], [5.803, 9.532, 7.206], [6.145, 2.661, 7.745], [0.892, 7.412, 6.426], [7.179, 6.339, 8.433], [8.153, 3.952, 12.621], [1.522, 3.784, 9.271], [9.679, 1.086, 11.518], [2.012, 0.276, 8.662], [4.918, 3.121, 5.429], [3.075, 5.418, 10.739], [10.025, 1.533, 5.585], [1.794, 0.724, 10.151], [1.056, 5.19, 15.576], [5.102, 4.382, 9.353], [3.613, 2.255, 5.94], [4.758, 6.898, 9.468], [3.955, 6.593, 16.388], [2.693, 10.09, 22.613], [9.699, 8.418, 23.744], [0.96, 5.982, 22.135], [1.056, 6.75, 20.173], [9.678, 3.106, 21.489], [6.318, 9.075, 16.401], [9.709, 4.992, 22.641], [4.269, 6.105, 18.324], [2.611, 8.479, 16.465], [7.95, 7.173, 23.871], [4.017, 5.748, 13.489], [8.059, 1.542, 21.335], [6.197, 2.026, 23.318], [0.939, 9.442, 20.55], [7.957, 1.676, 17.54], [6.828, -0.03, 15.3], [2.639, 10.34, 18.957], [6.18, 2.001, 19.689], [4.44, 0.691, 23.15], [7.941, 0.69, 23.162], [6.197, 8.427, 23.737], [4.556, 9.42, 20.342], [4.479, 4.088, 21.063], [2.71, 7.651, 18.367], [4.884, 4.307, 17.649], [4.452, 9.613, 24.454], [4.296, 9.304, 16.649], [9.7, 2.022, 23.334], [0.943, 0.868, 19.414], [3.001, 3.146, 17.607], [4.563, 0.772, 19.22], [4.46, 5.985, 22.134], [4.402, 6.776, 20.232], [2.699, 2.026, 23.316], [7.762, 4.594, 17.615], [2.688, 7.519, 21.937], [8.103, 6.494, 18.056], [4.314, 1.494, 21.3], [2.65, 2.46, 19.501], [0.86, 5.808, 14.104], [2.722, 3.108, 21.516], [6.21, 4.999, 22.63], [1.999, 1.614, 14.871], [0.939, 0.688, 23.161], [6.19, 7.518, 21.931], [4.449, 7.171, 23.874], [9.828, 1.601, 15.56], [0.945, 9.608, 24.462], [7.95, 6.827, 20.114], [6.218, 8.329, 20.029], [7.939, 9.611, 24.462], [10.313, 4.87, 18.462], [2.709, 4.996, 22.632], [0.95, 7.167, 23.88], [7.932, 4.097, 21.079], [7.965, 5.983, 22.133], [0.949, 4.092, 21.139], [1.146, 9.859, 16.246], [1.079, 1.994, 17.468], [6.199, 10.091, 22.602], [7.919, 0.85, 19.313], [7.83, 7.691, 16.559], [9.224, 3.093, 17.318], [9.701, 8.534, 20.089], [6.204, 3.049, 21.489], [2.696, 8.422, 23.742], [5.25, 2.269, 12.71], [7.887, 9.422, 20.376], [9.676, 2.41, 19.416], [9.702, 7.515, 21.936], [9.693, 10.086, 22.616], [2.719, 8.578, 20.154], [9.754, 10.328, 18.943], [6.291, 10.05, 18.483], [5.72, 7.895, 14.629], [6.179, 4.018, 16.193], [4.437, 6.856, 14.728], [4.176, 1.644, 17.488], [1.187, 6.456, 16.667], [2.314, 4.162, 15.81], [7.579, 9.085, 11.824], [0.934, 1.546, 21.308], [5.149, 3.042, 15.316], [0.852, 1.054, 15.925], [2.46, 5.054, 18.538], [6.184, 5.446, 15.344], [2.016, 9.048, 11.821], [8.567, 5.261, 14.33], [2.111, 6.969, 12.568], [7.121, 1.701, 14.017], [3.304, 3.112, 13.732], [9.935, 7.437, 18.403], [7.714, 3.347, 15.538], [6.075, 7.183, 18.312], [10.144, 4.439, 15.896], [0.924, 6.064, 18.498]]}, "notes_on_the_results": {"known_limit": "Where our DFT code holds a lanthanide's 4f shell in the core, it uses pslibrary's PAW files with an added f projector. That projector was set by agreement with VASP, so a repeat in VASP isn't wholly independent. "}, "run_times": ["melt and quench of 2 cells with the learned potential PET-MAD, 64 runs (168 atoms): 2,203 to 5,305 s each on 4 vCPUs (AMD EPYC, Intel Xeon).", "r²SCAN relaxation in our DFT code, 128 runs (168 atoms): 153 to 782 s each on 16 vCPUs (AMD EPYC, Intel Xeon).", "HSE06 single point in our DFT code, 4 runs (168 atoms): 536 to 917 s each on 16 vCPUs (AMD EPYC)."]}